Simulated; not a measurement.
{"formula": "AuNb4P2S20", "space_group": "C2/c", "property": "relaxed structure and formation energy", "method": {"name": "r²SCAN+rVV10", "program": "dft", "known_error": "On layered crystals in our tests, it missed measured formation enthalpies by 0.08 eV per atom and volumes by 1.9% on average. Its competing phases and elements may have used any of our builds. Put on one zero, their energies agreed within 0.13 meV per atom in nine of ten, but about one magnetic run in fifty ended in another state."}, "notes": ["A learned potential took the relaxation's first steps, and DFT finished it. No distortion of lower symmetry was looked for, except any that an order of spins or orbitals brings, so the crystal may be unstable against one.", "The values with spin–orbit coupling rest on a further run, with no atom moved and the spins started along c. All the others leave it out.", "The hull is built from a list of measured and predicted phases of these elements, in the same method. Most of those were relaxed by a learned potential and then loosely by DFT, which in a few left the potential's cell as it was.", "In our tests the cohesive energies of 22 transition metals missed by 0.4 eV per atom on average, and a compound carries its elements' errors in proportion.", "The states at the Fermi level are averaged over about 0.1 eV.", "A label such as Nb1 counts that element's sites, in the structure's order.", "Our list of phases has no other structure of this formula, so none was compared.", "The relaxed crystal is itself among the listed phases, one from the Materials Project."], "caution": "Some of these results are doubtful; see the notes after them.", "values": {"formation_energy_eV_per_atom": -0.671, "energy_above_hull_meV_per_atom": 0, "cohesive_energy_eV_per_atom": 4.36, "band_gap_eV": 0.0, "states_at_fermi_level_per_eV_per_atom": 0.12, "unenhanced_sommerfeld_coefficient_mJ_per_K2_per_mol_of_atoms": 0.29, "density_g_per_cm3": 3.5, "volume_Å3_per_atom": 22.37, "magnetic_order": "ferromagnetic", "kind_of_order_is_decided_in_this_method": false, "net_moment_μB_per_formula_unit": 1.0, "formation_energy_with_spin_orbit_eV_per_atom": -0.669, "band_gap_with_spin_orbit_eV": 0.0, "states_at_fermi_level_with_spin_orbit_per_eV_per_atom": 0.12, "dimensions_of_bonding": 2, "is_polar": false, "nearest_neighbours_Å": {"P–S": 2.02, "S–S": 2.03, "Au–S": 2.31, "Nb–S": 2.47}, "neighbours": {"Au": "2 S at 2.31 Å (180° apart) [2 more S at 3.40 Å]", "Nb1 and Nb2": "8 S at 2.47 to 2.64 Å and 1 Nb at 2.96 Å", "P": "4 S at 2.02 to 2.08 Å", "S1": "1 P at 2.02 Å and 1 Au at 2.31 Å (P–S–Au 97°)", "S2": "1 P at 2.08 Å and 2 Nb at 2.63 and 2.64 Å", "S3, S4, S7, S8, S9 and S10": "1 S at 2.03 to 2.06 Å and 2 Nb at 2.47 to 2.56 Å", "S5 and S6": "1 P at 2.03 to 2.04 Å and 1 Nb at 2.55 to 2.57 Å (P–S–Nb 90 to 91°)"}, "lowest_mixture_of_other_formulas": [{"formula": "Nb2PS10", "space_group": "P2_12_12", "share_of_atoms": 0.856, "formation_energy_eV_per_atom": -0.686, "structure_is_from": "the Materials Project"}, {"formula": "AuS", "space_group": "C2/m", "share_of_atoms": 0.049, "formation_energy_eV_per_atom": -0.089, "structure_is_from": "our own calculations"}, {"formula": "AuNbS2", "space_group": "P6_3/mmc", "share_of_atoms": 0.049, "formation_energy_eV_per_atom": -0.958, "structure_is_by_analogy": true}, {"formula": "NbP2S8", "space_group": "P-4n2", "share_of_atoms": 0.045, "formation_energy_eV_per_atom": -0.526, "structure_is_from": "the Materials Project"}], "energy_above_that_mixture_meV_per_atom": -9}, "structure": {"cell": {"a": 24.6, "b": 7.557, "c": 13.016, "beta": 93.06}, "sites": [["Au", "4a", 0, 0, 0], ["Nb", "8f", 0.1401, 0.434, 0.2212], ["Nb", "8f", 0.1409, 0.4415, 0.5055], ["P", "8f", 0.1019, 0.1022, 0.3625], ["S", "8f", 0.0457, 0.0927, 0.8591], ["S", "8f", 0.0683, 0.3553, 0.3572], ["S", "8f", 0.0684, 0.3732, 0.0763], ["S", "8f", 0.0692, 0.3748, 0.6354], ["S", "8f", 0.1456, 0.0949, 0.2347], ["S", "8f", 0.1504, 0.1062, 0.4943], ["S", "8f", 0.157, 0.3356, 0.8634], ["S", "8f", 0.211, 0.3621, 0.0989], ["S", "8f", 0.2121, 0.3798, 0.6419], ["S", "8f", 0.212, 0.4588, 0.3704]], "relaxed_in": "r²SCAN+rVV10", "before_relaxation": {"source": "a calculated one from the Materials Project", "space_group": "C2/c", "cell": {"a": 25.67, "b": 7.825, "c": 13.137, "beta": 92.33}, "sites": [["Au", "4a", 0, 0, 0], ["Nb", "8f", 0.14, 0.4334, 0.2228], ["Nb", "8f", 0.1408, 0.441, 0.5055], ["P", "8f", 0.1021, 0.1089, 0.3644], ["S", "8f", 0.0481, 0.0823, 0.8609], ["S", "8f", 0.0704, 0.3562, 0.3595], ["S", "8f", 0.0712, 0.3766, 0.0783], ["S", "8f", 0.0719, 0.3798, 0.6377], ["S", "8f", 0.1449, 0.1039, 0.2367], ["S", "8f", 0.1488, 0.115, 0.4946], ["S", "8f", 0.157, 0.3427, 0.8637], ["S", "8f", 0.2083, 0.3673, 0.0975], ["S", "8f", 0.2093, 0.3832, 0.6417], ["S", "8f", 0.2097, 0.4578, 0.3696]]}}, "notes_on_the_results": {"notes": ["Through its 8 S, each Nb shares faces with 2 Nb, and an edge with 1 P. Through its 4 S, P shares edges with 2 Nb. That count leaves out Au.", "The strongest bonds, judged by their lengths, form layers, and the shortest contact between those is S–S at 3.18 Å.", "The formation energy is relative to fcc Au, bcc Nb, black P (measured enthalpies usually start from red P or else from white P, which lies higher) and orthorhombic S₈.", "The magnetic order is undecided, since a rougher run with opposed spins, which are slight within the atomic spheres, ended near or below parallel spins and wasn't followed up. DFT often gives a metal weak moments that the real one lacks, so this one's may not be real.", "Any gap is under 0.05 eV. Its Fermi level lies about 0.2 eV below a gap of about 1.3 eV, with 2 holes between them for every 54 atoms.", "With spin–orbit coupling any gap is at most 0.02 eV."]}, "run_times": {"relaxation_and_ground_state": ["The learned potential PET-MAD, first guess at the structure, which DFT may not use (54 atoms): 22 s on 4 vCPUs (AMD EPYC).", "r²SCAN+rVV10 single point, 12 runs: from 15 s (54 atoms, 30 k-points, light settings) to 88 s (108 atoms, 18 k-points, spin-polarised, light settings) on 16 vCPUs (AMD EPYC), summing to 7.8 min.", "r²SCAN+rVV10 relaxation, 5 runs (54 atoms): from 47 s (80 k-points, 2 steps) to 2.7 min (36 k-points, spin-polarised, 9 steps) on 16 vCPUs (AMD EPYC), summing to 7.0 min.", "r²SCAN+rVV10 single point with band energies, 2 runs (54 atoms, 80 k-points, spin-polarised): 1.7 min (bands at 28 k-points) and 3.4 min (bands at 86 k-points) on 16 vCPUs (AMD EPYC).", "r²SCAN+rVV10 single point with density of states (54 atoms, 16 k-points, 128-point k-mesh for the density of states, spin-polarised): 4.4 min on 16 vCPUs (AMD EPYC).", "r²SCAN+rVV10+SOC single point with density of states (54 atoms, 16 k-points, 128-point k-mesh for the density of states): 41 min on 16 vCPUs (AMD EPYC).", "r²SCAN+rVV10+SOC single point with band energies (54 atoms, 16 k-points, bands at 17 k-points): 2.7 min on 16 vCPUs (AMD EPYC).", "Together these used 18 vCPU-hours."]}}